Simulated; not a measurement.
{"formula": "Rb2ZnMnF6", "space_group": "Fm-3m", "property": "Bader charges", "method": {"name": "r²SCAN+U (U = 1.7 eV on Mn), with Bader's analysis of the density", "program": "our DFT code", "known_error": "In our tests on over 100 crystals, our DFT code's and VASP's mean charges of an element differed by 0.01 e in the median, and by about 0.3 e at most, in perchlorates, where our DFT code's match a calculation with all the electrons."}, "notes": ["A Bader charge is not an oxidation state: in a salt it's usually smaller, and in an alloy it also counts how the atoms share the space.", "Our own script averages the atoms' charges, and gives any maximum of the density on a bond between two like atoms of a non-metal or metalloid to those atoms.", "The remaining notes are on the crystal's structure and ground state.", "In our tests on five chlorides and bromides, the gap in r²SCAN with a U was up to 1.5 eV too narrow. We have tested no fluoride, whose gap may be several eV too narrow.", "r²SCAN+U can choose the wrong magnetic order, or give one to a crystal that really has none."], "values": {"mean_charges_e": {"Rb": 0.9, "Zn": 1.51, "Mn": 1.65, "F": -0.83}, "mean_basin_volumes_Å3": {"Rb": 22.3, "Zn": 8.5, "Mn": 9.7, "F": 13.7}}, "structure": {"cell": {"a": 8.345}, "sites": [["Rb", "8c", 0.25, 0.25, 0.25], ["Zn", "4a", 0, 0, 0], ["Mn", "4b", 0.5, 0.5, 0.5], ["F", "24e", 0.2453, 0, 0]], "relaxed_in": "r²SCAN+U (U = 1.7 eV on Mn)", "starting_structure": "a calculated one from the Alexandria database"}, "ground_state": {"method": "r²SCAN+U", "program": "our DFT code", "energy_above_hull_meV_per_atom": 0, "magnetic_order": "antiferromagnetic"}, "run_times": {"this_property": ["Our DFT code, r²SCAN+U single point with Bader charges (20 atoms, 216 k-points, spin-polarised): 28 s on 16 vCPUs (Intel Xeon)."]}}